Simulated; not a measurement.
{"series": "Selective deposition: CCTBA [dicobalt hexacarbonyl tert-butylacetylene], after BuSH [butanethiol], on two surfaces. The first is each member in turn, and the second is amorphous SiO₂ with 4.1 OH per nm²", "what_changes": "the first surface", "about": "These values are gathered from the members' own records, and the series may have further members that aren't given here. A pair of members is compared in the methods that have both. The methods disagree on it if two put it in opposite orders, each by more than any stated margin, and it's otherwise too close to tell if one is within that margin. Signs are counted likewise. A percentage is null where the mean size is within the margin. Agreement between methods doesn't show that they're right.", "quantities": [{"quantity": "the inhibitor's binding energy on the first clean surface less that on the second, in eV, which is negative where the first binds it more strongly", "methods_and_checks": ["Plane-wave PAW DFT, on periodic slabs. Learned potentials quenched any glass and proposed the poses and paths, and r²SCAN+rVV10 refined the lowest, so it gives the structures, bond lengths and charges. The other functionals' energies are single points on those structures, with hybrids only where the slab has a gap. A lower pose or path may exist, and only a few sorts of first reaction were searched. This method's transition states missed our check against measurements: r²SCAN+rVV10 put 18 of 19, mostly of small molecules on silicon and metals, lower against the gas than experiments do, and was off by 0.38 eV on average (76% of their mean size, or 3.7 decades in a rate at 250 °C), and rev-vdW-DF2 by 0.30 eV (59%). A second check judged r²SCAN+rVV10's mean errors by pass marks that we fixed beforehand. Its measurements are mostly of small molecules, and its desorptions mostly of weakly bound ones, near 200 K. The 55 free-energy barriers to desorption from metals were 22% off, mostly too high, which passes, but is no better than guessing one value for all (rev-vdW-DF2 was 30% off, mostly too low, and misses). Without Au and Ag r²SCAN+rVV10's error is 32%, which would miss. The 31 on bare oxides and graphite were 18% off, which passes (rev-vdW-DF2 was 29% off, and misses). The 20 prefactors of desorption were 1.5 decades off, mostly too high, which only just passes, but is no better than guessing one value for all. The 16 free-energy barriers to a first reaction on metals were 26% off, mostly too low, which misses (rev-vdW-DF2 was 26% off, mostly too low, and misses). The 14 free-energy barriers to a layer's decomposition on metals were 51% off, mostly too high, which misses, and is no better than guessing one value for all (rev-vdW-DF2 was 50% off, and misses). The worst was four times too high, in a perfect layer that left its fragments no free site, and 3 more layers gave no value. The 10 chances that a precursor reacts at a collision were 4.2 decades off, too high in 8, which misses, and is no better than guessing one value for all (rev-vdW-DF2 was 4.0 decades off, too high in 8, and misses). About half of those references are our estimates from the dose that saturates a face, whereas the calculation is for its best site. The 12 chances that H₂ or CH₄ reacts at a collision with a metal were 1.6 decades off, too high in 12, which passes (rev-vdW-DF2 was 1.0 decades off, too high in 10, and passes). The 43 full layers' densities were 27% off, which misses. On metals the outcome was right for 42 of 43 molecules that react on heating, and 18 of 27 that leave whole, which misses. Another 5 of its slowest cases hadn't ended. No rate was checked for a precursor of Mo, Ru or Hf, on a native oxide, or for any precursor on a layer. These are calculated steps on ideal slabs, and no forecast of whether or where a film grows, even where the methods agree. A rule that we built on such steps called 22 of 50 published cases of selective deposition rightly (44%), where always saying “no selectivity” gets 25."], "members": [{"member": "bare Cu(111)", "r²SCAN+rVV10": -0.2, "rev-vdW-DF2": -0.01, "optB88-vdW": 0.15}, {"member": "bare Ru(0001)", "r²SCAN+rVV10": -1.14, "rev-vdW-DF2": -0.87, "optB88-vdW": -0.57}, {"member": "bare TiN(100)", "r²SCAN+rVV10": -0.12, "rev-vdW-DF2": -0.03, "optB88-vdW": 0.07}], "agreement": {"margin": 0.05, "all methods": {"on_each_member's_sign": {"agree": 1, "disagree": 2}, "on_each_pair's_order": {"agree": 2, "disagree": 1}}, "rev-vdW-DF2 against r²SCAN+rVV10": {"on_each_member's_sign": {"agree": 1, "disagree": 0, "too_close_to_tell": 2}, "on_each_pair's_order": {"agree": 2, "disagree": 0, "too_close_to_tell": 1}, "mean_difference": 0.183, "mean_absolute_difference_as_percent_of_the_mean_size": 37.7, "mean_absolute_difference_in_changes_between_members_as_percent_of_their_mean_size": 17.6}, "optB88-vdW against r²SCAN+rVV10": {"on_each_member's_sign": {"agree": 1, "disagree": 2}, "on_each_pair's_order": {"agree": 2, "disagree": 1}, "mean_difference": 0.37, "mean_absolute_difference_as_percent_of_the_mean_size": 76.0, "mean_absolute_difference_in_changes_between_members_as_percent_of_their_mean_size": 37.3}}}]}